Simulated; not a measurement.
{"material": "amorphous Al₂O₃", "defect": "Sn in place of Al", "method": "These results are calculated by density functional theory, in the hybrid HSE06 unless a key names another functional. The film is modelled by 6 periodic cells, with no surface, which were chosen from 8 for a low energy and a wide gap. First the learned potential PET-MAD-S 1.6 quenched them from the melt at about 60 K/ps, with springs to keep hot anions from pairing. r²SCAN then aged each by keeping whichever of over 100 local disturbances lowered it, and r²SCAN+rVV10 relaxed it to zero stress. Plain r²SCAN then relaxed its atoms once more. Each site is a random Al atom of a cell. The film only relaxes about the defect, and isn't melted or annealed with it, so an impurity that was there during growth may be bonded otherwise. Our plane-wave PAW DFT code relaxed each charge at fixed volume and spin, first in r²SCAN (500 eV) from distorted starts and from the neighbouring charges' structures, and then in HSE06 (450 eV) from the best of those, at the k-point (¼, ¼, ¼), with Γ too for the band edges. Spin–orbit coupling and zero-point motion are left out. Charged cells have Kumagai and Oba's correction, and vertical levels that of Gake et al., both in our own code, with the film's dielectric constants from perturbation theory in r²SCAN, at Γ in one to three of its cells.", "known_error": "In our tests, mostly on vacancies, H and main-group guests in oxides and nitrides, a site's thermodynamic level in HSE06 moved by 0.05 eV in VASP at the same structures (root mean square), by 0.2 in a cell four times as large, and by 0.2 with 60% more starts, which moved a mean of six sites by 0.1. Most hardly moved, and a few by 1 eV or more. Those starts moved HSE06's vertical levels by 0.4 eV, and formation energies in both HSE06 and r²SCAN by 0.2, apart from two sites in Si₃N₄. Where we compared them, HSE06's gaps of such cells lay from about 1.5 eV under measured ones (SiO₂ and AlN) to about 1 over (Nb₂O₅), so whether a level near an edge is in a real film's gap isn't settled.", "check_against_measurements": "In HSE06, eleven vertical levels in amorphous oxides were 0.9 eV from measured absorption, photoemission and detrapping energies (root mean square), which misses our bar of 0.6, though an absorption also has the attraction that these leave out. The error in a change was 1.2 eV, against 2.1 for predicting none. HSE06's thermodynamic levels in two silicate glasses failed against redox potentials in melts: under 80% of pairs were in order, and changes were worse than predicting none. A melt compensates each charge and these cells don't, and the errors follow the defect's charge, by about 1 eV for each unit.", "definitions": "A level is the Fermi level at which two relaxed charges are equal in energy, whatever barrier lies between them. A vertical level keeps the atoms of its first charge, and has no attraction between electron and hole. Each method's edges are its own highest filled and lowest empty levels of the same cell with nothing added. They can be tail states, and they and the film's own traps can lie on the miscoordinated atoms that a fast quench leaves. U is the level at which a charge gains an electron less that at which it loses one. It is given only at sites where every carrier is on or beside the defect, and the spin on the Sn changes in both steps with no bond between anions made or broken, so its mean needn't be the difference of the mean levels. A carrier counts as spread if under about half of it lies in a sphere of 15 atoms' volume. So small a cell can't hold a shallow, hydrogen-like state. A state with no unpaired electron is spin-restricted. Each method has its own state of each charge, which is the lowest that it found, except that one with a spread carrier has to be 0.7 eV lower to count, and one with a carrier trapped elsewhere 0.5 eV. Charges that weren't tried can be lower, as the film itself can trap further carriers. A bond is any contact within 0.45 Å of the covalent radii's sum that no third atom bridges at over 80°. Formation energies have the Fermi level at the method's own valence edge, and exchange atoms with grey Sn and fcc Al. They leave out what the glass itself gained, where undoing the defect shows a gain. If the Sn held all the change, its formal valence would be the charge plus 3. An atom's spin or share is that in its Voronoi cell.", "charges_tried": ["+1", "0", "−1"], "site": "1 of 6", "place_angstrom": [9.3, 7.01, 3.03], "bonds_of_the_Al_that_was_there_in_r2scan": "O at 1.73, O at 1.78, O at 1.78, O at 1.82 Å", "the_host_cells_atoms_by_number_of_bonds_in_r2scan": {"Al": {"4": 16, "5": 25, "6": 3}, "O": {"3": 57, "4": 9}}, "structure_before_relaxing_made_from_the_r2scan_host": {"lattice_angstrom": [[10.449, 0.259, -0.019], [0.262, 10.756, 0.165], [-0.018, 0.166, 10.526]], "positions_angstrom": {"Al1": [6.58, 10.98, 6.12], "Al2": [1.52, 3.31, 2.31], "Al3": [10.37, 10.93, 10.51], "Al4": [8.77, 9.14, 6.63], "Al5": [0.96, 8.06, 4.69], "Al6": [7.98, 6.15, 5.68], "Al7": [7.41, 5.79, 0.95], "Al8": [1.61, 1.05, 4.25], "Al9": [8.69, 9.91, 3.99], "Al10": [6.87, 8.11, 9.58], "Al11": [3.22, 6.97, 6.41], "Al12": [0.59, 3.12, 9.96], "Al13": [7.49, 10.69, 8.89], "Al14": [1.97, 8.17, 0.34], "Al15": [7.81, 3.78, 6.49], "Al16": [9.69, 1.61, 2.25], "Al17": [3.84, 7.44, 8.91], "Al18": [6.01, 8.2, 6.85], "Al19": [8.77, 5.45, 8.91], "Al20": [4.64, 2.1, 4.0], "Al21": [2.36, 0.94, 8.54], "Al22": [9.95, 7.95, 9.27], "Al23": [0.28, 5.63, 0.72], "Al24": [6.92, 1.86, 1.5], "Al25": [3.53, 3.02, 10.41], "Al26": [8.29, 2.46, 8.82], "Al27": [2.07, 0.73, 1.0], "Al28": [0.48, 2.52, 6.94], "Al29": [1.43, 8.69, 7.69], "Al30": [2.34, 6.33, 3.1], "Al31": [4.79, 7.46, 1.51], "Al32": [3.37, 9.71, 3.6], "Al33": [5.03, 2.28, 7.23], "Al34": [3.55, 10.23, 6.75], "Al35": [7.92, 4.07, 3.42], "Al36": [2.69, 4.0, 5.0], "Al37": [4.94, 5.2, 5.42], "Al38": [5.03, 4.35, 2.28], "Al39": [3.0, 4.25, 7.91], "Al40": [9.11, 1.53, 5.36], "Al41": [6.05, 3.78, 9.64], "Al42": [5.94, 10.16, 3.1], "Al43": [8.3, 9.64, 1.15], "O44": [1.94, 4.58, 3.37], "O45": [7.37, 9.26, 7.85], "O46": [2.87, 2.28, 4.47], "O47": [5.61, 1.81, 5.51], "O48": [8.24, 3.07, 4.85], "O49": [7.26, 5.09, 9.97], "O50": [0.45, 1.38, 5.6], "O51": [5.01, 6.96, 5.99], "O52": [10.07, 8.86, 7.75], "O53": [2.48, 8.13, 3.67], "O54": [6.75, 4.95, 2.36], "O55": [8.8, 0.74, 9.12], "O56": [8.7, 5.3, 7.07], "O57": [3.09, 5.77, 5.11], "O58": [8.58, 5.74, 4.06], "O59": [0.42, 1.44, 0.49], "O60": [3.13, 1.2, 10.1], "O61": [4.38, 0.35, 3.52], "O62": [6.9, 3.4, 7.97], "O63": [2.2, 10.81, 2.81], "O64": [1.96, 10.34, 7.85], "O65": [0.55, 2.14, 3.14], "O66": [9.4, 3.76, 9.33], "O67": [7.03, 10.84, 1.94], "O68": [7.63, 7.79, 6.01], "O69": [8.44, 10.92, 6.26], "O70": [6.68, 4.94, 5.61], "O71": [0.93, 1.95, 8.52], "O72": [2.21, 3.86, 9.5], "O73": [0.57, 3.97, 1.0], "O74": [9.1, 6.2, 1.45], "O75": [1.55, 7.63, 6.25], "O76": [3.39, 8.48, 7.52], "O77": [3.28, 6.01, 8.01], "O78": [5.64, 2.51, 2.51], "O79": [9.16, 0.23, 1.28], "O80": [1.66, 3.81, 6.61], "O81": [7.11, 9.7, 10.31], "O82": [8.29, 7.22, 9.16], "O83": [4.59, 4.06, 4.02], "O84": [6.38, 7.2, 0.72], "O85": [4.09, 6.06, 2.31], "O86": [1.51, 6.75, 1.33], "O87": [4.86, 3.98, 0.5], "O88": [5.26, 9.76, 6.36], "O89": [4.51, 3.19, 8.81], "O90": [9.11, 2.58, 7.05], "O91": [0.46, 6.75, 3.66], "O92": [5.56, 7.6, 8.55], "O93": [9.7, 9.16, 10.57], "O94": [8.35, 2.8, 2.16], "O95": [4.81, 8.87, 2.59], "O96": [3.57, 1.15, 7.28], "O97": [8.56, 8.64, 2.68], "O98": [4.19, 3.9, 6.51], "O99": [6.98, 2.36, 10.28], "O100": [3.71, 7.99, 10.61], "O101": [1.62, 10.07, 10.91], "O102": [6.21, 0.95, 7.76], "O103": [2.65, 10.26, 5.2], "O104": [9.19, 0.72, 3.74], "O105": [2.79, 2.45, 1.48], "O106": [7.01, 10.05, 4.48], "O107": [9.82, 9.03, 5.05], "O108": [10.35, 6.18, 9.54], "O109": [1.44, 7.9, 9.27], "Sn110": [9.3, 7.01, 3.03]}}, "gap_in_hse06_ev": 5.67, "gap_in_r2scan_ev": 4.57, "levels": [{"charges": "+1/0", "above_valence_edge_in_hse06_ev": 3.6, "below_conduction_edge_in_hse06_ev": 2.07, "above_valence_edge_in_r2scan_ev": 2.64}, {"charges": "0/−1", "above_valence_edge_in_hse06_ev": 3.54, "below_conduction_edge_in_hse06_ev": 2.13, "above_valence_edge_in_r2scan_ev": 2.72}, {"charges": "+1/−1", "above_valence_edge_in_hse06_ev": 3.57, "below_conduction_edge_in_hse06_ev": 2.1, "above_valence_edge_in_r2scan_ev": 2.68}], "vertical_levels": [{"from_charge": "+1", "to_charge": "0", "above_valence_edge_in_hse06_ev": 5.53, "below_conduction_edge_in_hse06_ev": 0.14}, {"from_charge": "0", "to_charge": "+1", "above_valence_edge_in_hse06_ev": 1.62, "below_conduction_edge_in_hse06_ev": 4.05}, {"from_charge": "0", "to_charge": "−1", "above_valence_edge_in_hse06_ev": 5.07, "below_conduction_edge_in_hse06_ev": 0.61}, {"from_charge": "−1", "to_charge": "0", "above_valence_edge_in_hse06_ev": 2.01, "below_conduction_edge_in_hse06_ev": 3.66}], "u_by_charge_in_hse06_ev": {"0": -0.06}, "states_in_hse06": [{"charge": "+1", "unpaired_electrons": 0, "lowest_of_the_charges_tried_at_fermi_levels": "below 3.57 eV", "formation_energy_in_r2scan_ev": 3.24, "correction_included_in_hse06_ev": 0.34, "bonds_of_the_added_Sn": "O at 1.89, O at 1.91, O at 1.97, O at 2.00 Å", "unpaired_electrons_tried_in_either_method": [0], "starts": {"HSE06": 2, "r²SCAN": 7}, "largest_force_ev_per_angstrom": 0.061, "relaxed_positions_of_atoms_that_moved_over_0.15_angstrom": {"Al5": [1.09, 8.16, 4.73], "Al9": [8.65, 10.03, 4.1], "Al24": [7.06, 1.75, 1.41], "Al35": [7.45, 3.56, 3.32], "Al38": [4.98, 4.52, 2.27], "O58": [8.55, 5.76, 4.25], "O69": [8.5, 10.84, 6.1], "O78": [6.04, 2.47, 2.76], "O79": [9.05, 0.33, 1.18], "O91": [0.67, 6.68, 3.85], "O97": [8.48, 8.83, 2.67], "O107": [9.8, 8.9, 4.92], "Sn110": [9.32, 7.13, 3.2]}}, {"charge": "0", "unpaired_electrons": 1, "carriers": "on or beside the defect", "formation_energy_in_r2scan_ev": 5.88, "bonds_of_the_added_Sn": "O at 1.96, O at 2.03, O at 2.07, O at 2.08 Å", "atoms_with_most_spin": [{"atom": "Sn110", "spin": 0.42}, {"atom": "O58", "spin": 0.18, "from_the_added_atom_angstrom": 2.1, "bonds": "Al at 1.82, Al at 1.83, Sn at 2.07 Å"}, {"atom": "O97", "spin": 0.14, "from_the_added_atom_angstrom": 2.1, "bonds": "Al at 1.77, Al at 1.79, Sn at 2.08 Å"}], "unpaired_electrons_tried_in_either_method": [1], "starts": {"HSE06": 2, "r²SCAN": 13}, "largest_force_ev_per_angstrom": 0.027, "relaxed_positions_of_atoms_that_moved_over_0.15_angstrom": {"Al35": [7.82, 3.9, 3.49], "Al43": [8.24, 9.79, 1.06], "O48": [8.03, 2.86, 4.91], "O58": [8.78, 5.26, 4.28], "O67": [6.93, 10.9, 1.84], "O79": [9.07, 0.39, 1.16], "O97": [8.55, 8.92, 2.58], "Sn110": [9.09, 7.03, 3.25]}}, {"charge": "−1", "unpaired_electrons": 0, "carriers": "on or beside the defect", "lowest_of_the_charges_tried_at_fermi_levels": "above 3.57 eV", "formation_energy_in_r2scan_ev": 8.6, "correction_included_in_hse06_ev": 0.06, "bonds_of_the_added_Sn": "O at 2.02, O at 2.06, O at 2.16, O at 2.27, Al at 2.60 Å", "unpaired_electrons_tried_in_either_method": [0, 2], "starts": {"HSE06": 1, "r²SCAN": 19}, "largest_force_ev_per_angstrom": 0.016, "relaxed_positions_of_atoms_that_moved_over_0.15_angstrom": {"Al35": [7.84, 3.85, 3.57], "Al43": [8.27, 9.8, 1.09], "O47": [5.47, 1.73, 5.51], "O48": [7.87, 2.7, 4.94], "O58": [8.95, 4.95, 4.41], "O68": [7.65, 7.69, 6.13], "O79": [9.08, 0.42, 1.15], "O97": [8.61, 8.94, 2.56], "Sn110": [8.97, 6.95, 3.35]}}]}